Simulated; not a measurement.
{"formula": "CaVSb2O8", "space_group": "Cmmm", "property": "band gap and magnetic moments under pressure", "method": {"name": "r²SCAN+U (U = 1 eV on V), from cells of slightly less and more volume with the shape and atoms relaxed, at 0 K", "program": "dft", "known_error": "In our tests of r²SCAN on nine mostly stiff crystals without moments, the gap's dE/d ln V was on average 1.0 eV from the measured one and its dE/dP 7 meV per GPa, though a soft crystal's error per GPa can be many times that, and those tests say nothing of a magnet's slopes."}, "notes": ["The slopes leave out spin–orbit coupling, which can change them.", "The remaining notes are on the crystal's structure and ground state.", "r²SCAN+U can choose the wrong magnetic order, or give one to a crystal that really has none.", "A U can give moments to a compound with one d electron that really has none, as it does the metal SrVO₃, and VO₂, whose ions really pair."], "caution": "Some of these results are doubtful; see the notes after them.", "values": {"gap_slope_with_pressure_meV_per_GPa": 3.9, "gap_slope_with_log_volume_eV": -0.67, "least_direct_gap_slope_with_log_volume_eV": -1.18, "log_moment_slope_with_log_volume": 0.3, "hydrostatic_bulk_modulus_GPa": 172}, "structure": {"cell": {"a": 6.561, "b": 6.913, "c": 6.27}, "sites": [["Ca", "2a", 0, 0, 0], ["V", "2d", 0, 0, 0.5], ["Sb", "4l", 0, 0.5, 0.2551], ["O", "4i", 0, 0.3234, 0], ["O", "4j", 0, 0.3031, 0.5], ["O", "8o", 0.2036, 0, 0.2857]], "relaxed_in": "r²SCAN+U (U = 1 eV on V)", "starting_structure": "a calculated one from the Alexandria database"}, "ground_state": {"method": "r²SCAN+U", "program": "dft", "energy_above_hull_meV_per_atom": 122, "band_gap_eV": 0.81, "band_gap_with_spin_orbit_eV": 0.81, "magnetic_order": "antiferromagnetic"}, "notes_on_the_results": {"notes": ["With 2% less and more volume (steps of 0.02 in ln V), and the shape and atoms relaxed, in the same magnetic order, the pressure changes by +3.64 and −3.24 GPa, which is a bulk modulus of 172 GPa. Each 1% of volume changes a by 0.29%, b by 0.52% and c by 0.19%.", "The r²SCAN+U gap changes by +12 meV when squeezed and by −15 meV when stretched, so dE/d ln V is −0.67 eV and dE/dP is 3.9 meV per GPa.", "The least direct gap changes by +22 meV when squeezed and by −25 meV when stretched, so its dE/d ln V is −1.18 eV and its dE/dP is 6.9 meV per GPa.", "The integral of the spin density's size, which is 0.10 μB per atom, changes by −0.60% when squeezed and by +0.62% when stretched, so d ln m/d ln V is 0.30.", "Its elastic constants didn't settle whether the structure is mechanically stable, and these results are for it with its symmetry kept.", "A slope of under 1 eV in the volume is within the method's error, so even its sign is unsure."]}, "run_times": {"this_property": ["r²SCAN+U relaxation in a fixed cell, 6 runs (24 atoms, 128 k-points, spin-polarised): from 17 s (2 steps) to 32 s (5 steps) on 16 vCPUs (AMD EPYC), summing to 2.6 min.", "r²SCAN+U single point with band energies, 3 runs (24 atoms, 128 k-points, bands at 39 k-points, spin-polarised): 18 to 21 s each on 16 vCPUs (AMD EPYC), summing to 58 s.", "Together these used 57 vCPU-minutes."]}}